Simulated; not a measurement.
{"formula": "MoNiPt2", "space_group": "Pmmm", "property": "optical response and colour of a metal", "method": {"name": "r²SCAN", "program": "dft", "known_error": "In our tests on 21 metals, its reflectance near 633 nm missed the measured one by 4 percentage points in the median, but by 19 to 28 in copper, TiN and AuAl₂, and in an earlier test by 38 in VN."}, "notes": ["The spectrum is that of independent particles, without local fields or spin–orbit coupling. The free electrons' damping isn't calculated, but taken as 0.1 eV. The transitions between bands are smeared by 0.1 eV, and their lifetimes, which would smooth peaks and dips, are left out.", "A reflectance is a flat surface's at normal incidence, and the colour is that of its mirror reflection in daylight. They and ε are means over polarisations. The film is free-standing and has that mean ε, and the sunlight is AM1.5G. The sphere is far smaller than the wavelength, and a value for a range is a mean over photon energy. The dip is the lowest clear local minimum from 390 to 750 nm, and its place is only rough.", "The lowest plasmon is taken as the first energy at which ε₁ rises through zero with an ε₂ under 2, or under 5 if that zero is sharp. The strongest peak of energy loss can lie far higher. Over 8 eV ε₁ often grazes zero, so the plasmon can be many eV wide, and another zero could have counted. Its energy hasn't been tested against measurement."], "values": {"unscreened_plasma_energy_of_free_electrons_eV": 6.1, "least_unscreened_plasma_energy_over_polarisations_eV": 5.02, "polarisation_of_plasmon_and_onset": "along a", "lowest_plasmon_eV": 19.56, "interband_onset_eV": null, "reflectance_percent": {"450 nm": 70, "550 nm": 69, "633 nm": 66, "650 nm": 66}, "permittivity_at_633_nm": {"ε1": -2.2, "ε2": 44}, "dip_in_reflectance": {"wavelength_nm": 700, "reflectance_percent": 65}, "interband_ε2": {"0.5 eV": 47, "0.75 eV": 54, "1 eV": 46, "1.25 eV": 48, "1.5 eV": 46, "2 eV": 43, "3 eV": 20, "5 eV": 8.6}, "plasmonic_quality_−ε1/ε2_at_633_nm": 0.05, "colour_CIELAB": {"L*": 86, "a*": -2, "b*": -1, "C*": 2}, "sunlight_absorbed_by_an_opaque_piece_percent": 31, "daylight_through_a_10_nm_film_percent": 8, "width_of_hyperbolic_range_eV": 0.0, "absorption_of_a_small_sphere_in_water_um2_per_um3": {"400 to 700 nm": 7.6, "700 to 1350 nm": 2.9}, "mean_interband_ε2_from_800_to_2500_nm": 49}, "structure": {"cell": {"a": 2.728, "b": 3.862, "c": 5.345}, "sites": [["Mo", "1a", 0, 0, 0], ["Ni", "1c", 0, 0, 0.5], ["Pt", "2t", 0.5, 0.5, 0.2538]], "relaxed_in": "r²SCAN", "starting_structure": "a calculated one from the Alexandria database"}, "ground_state": {"method": "r²SCAN", "program": "dft", "energy_above_hull_meV_per_atom": 47, "magnetic_order": "none"}, "notes_on_the_results": {"notes": ["The free electrons' plasma energy is 6.10 eV (7.3 along a, 5.0 along b and 5.8 along c). The plasmon is given for light polarised along a, where the crystal conducts best. That polarisation's ε₁ first rises through zero at 12.08 eV, but with an ε₂ of 2.2 that is too damped to count as a plasmon. With such a loss a zero counts only if its width is under a fifth of its energy, and this one's width is more than that energy. The lowest zero that is sharp, or has little loss, is the plasmon at 19.56 eV.", "For light polarised along a, the ε₂ of the transitions between bands is already over 1 at 0.3 eV, the lowest energy that is looked at, so no onset is given. A clear window, in which it stays under 1 just above the plasmon, is looked for only where the plasmon lies under 5 eV.", "The absorption of a small sphere of it in water has no strong, clear peak between 0.5 and 5 eV, but rises to 61 μm² per μm³ by 5 eV. The sphere's plasmon needs ε₁ near −3.5 and a small ε₂.", "From 0.66 eV to 1.87 eV, ε₁ is negative for one polarisation and positive for another. But to count as hyperbolic it has to be larger in size than ε₂ in both, and no such range is 0.05 eV wide. Within that stretch it comes nearest at 1.08 eV, where ε is −25 + 46i along a, 19 + 50i along b and 5.7 + 52i along c."]}, "run_times": {"this_property": ["r²SCAN single point with independent-particle optics (4 atoms, 1,056 k-points, 528-point k-mesh for the optics, 75 bands, k·p interpolation between the k-points): 95 s on 4 vCPUs (Intel Xeon)."]}}